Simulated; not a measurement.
{"formula": "Y3AsO6", "space_group": "Cmc2_1", "property": "elastic stiffness", "method": {"name": "r²SCAN, from the stresses under small strains with the atoms relaxed, at 0 K", "program": "dft", "known_error": "In our tests of r²SCAN on semiconductors and insulators without moments, the bulk modulus was typically 6% from the measured one (167 crystals), and the shear modulus 4%, mostly too high (57)."}, "notes": ["The remaining notes are on the crystal's structure and ground state.", "The gap in r²SCAN is typically 20 to 30% too narrow, by our tests."], "caution": "Some of these results are doubtful; see the notes after them.", "structure": {"cell": {"a": 8.775, "b": 11.015, "c": 5.864}, "sites": [["Y", "4a", 0, 0.0973, 0], ["Y", "8b", 0.1952, 0.3924, 0.0406], ["As", "4a", 0, 0.3243, 0.5922], ["O", "4a", 0, 0.279, 0.1281], ["O", "4a", 0, 0.4611, 0.7704], ["O", "8b", 0.1536, 0.2447, 0.7266], ["O", "8b", 0.1637, 0.0133, 0.2692]], "relaxed_in": "r²SCAN", "starting_structure": "a calculated one from the Alexandria database"}, "values": {"bulk_modulus_GPa": null, "shear_modulus_GPa": null, "young_modulus_GPa": null, "poisson_ratio": null, "elastically_stable": null, "elastic_constants_GPa": null, "density_g_per_cm3": 5.13}, "ground_state": {"method": "r²SCAN", "program": "dft", "energy_above_hull_meV_per_atom": 72, "magnetic_order": "none"}, "notes_on_the_results": {"notes": ["A strain of about 1% moves atoms by up to 0.40 Å, and that cell ends about 9 meV per atom below the relaxed crystal. So the crystal is unstable, or only a small barrier keeps it from a lower structure, and there are no reliable elastic constants. Atoms of the site O3, counting that element's sites in the structure's order, move furthest, one of them roughly along [102], under the strain ε₃ = −1%, ε₆ = +1.5% (x along a and y in the plane of a and b).", "A linear fit to the stresses all the same gives, in GPa, C₁₁ = 244, C₁₂ = 83.9, C₁₃ = 49.8, C₂₂ = 211, C₂₃ = 60.5, C₃₃ = 169, C₄₄ = 35.2, C₅₅ = −27.2, C₆₆ = −20.8 (atoms relaxed under strains of about 1%, x along a and y in the plane of a and b). By those the crystal would be mechanically unstable, but such a fit can't show that it is. These numbers may be far off, and don't count as results.", "That fit includes the lower structure's stress, so its numbers aren't this crystal's."]}, "run_times": {"this_property": ["r²SCAN relaxation in a fixed cell for the elastic constants, 6 runs (20 atoms, 72 k-points): from 28 s (6 steps) to 1.9 min (9 steps) on 16 vCPUs (Intel Xeon), summing to 5.5 min."]}}